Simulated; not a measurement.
{"formula": "FeAl5", "space_group": "I4/mcm", "property": "orbital make-up of the electronic states", "method": {"name": "r²SCAN, with Löwdin's projections of the states", "program": "our DFT code", "known_error": "In our tests on 61 crystals, our DFT code and VASP agreed within 0.05 eV on a centre and 1 point on a share nine times in ten, but another choice of orbitals often changes a share by 10 to 60% of itself, and typically moves a centre by 0.1 eV, or by 0.3 for an early metal's d and 0.7 for a metal's p."}, "notes": ["Our DFT code projects the states on free atoms' orbitals, made orthogonal by Löwdin's method, and our own script averages over energy, so counts and shares are approximate.", "A shell's centre is the mean energy of the middle 80% of its filled states, over all its element's atoms, and its marks are the means around their 10% and 90% points. Its count includes its share of the bonds, so a formally empty shell has one too.", "Energies are from the Fermi level, and states are counted down to −12 eV, or −17 for Al 3p. A shell may have gaps between its marks, so its centre is a mean and needn't be a level. Weight in a distant band can pull a mark far out, and the centre too.", "Densities of states are of both spins, and are converged to about 5%, except beside narrow peaks and in dips. Those at the Fermi level are averaged over about 0.1 eV, so beside a steep edge they take in its tail.", "The rest of the states lies in shells that aren't named, such as most elements' outer s, or in no orbital, as between the atoms. Most metals' empty p shells aren't projected on, so their neighbours' counts and shares take in part of that weight.", "The remaining notes are on the crystal's structure and ground state.", "r²SCAN puts the magnetic metals Cr, Fe and Co too low in energy beside many of their compounds, so one that has been made can seem unstable, most of all where that element is among its competing phases.", "r²SCAN can give a metal moments that are too large, or that the real one lacks, and can choose the wrong order."], "values": {"filled_shells": {"Fe 3d": {"electrons_per_atom": 7.1, "centre_eV": -1.79, "lower_mark_eV": -3.6, "upper_mark_eV": -0.5}, "Al 3p": {"electrons_per_atom": 2.1, "centre_eV": -3.73, "lower_mark_eV": -8.0, "upper_mark_eV": -0.7}}, "states_at_the_fermi_level_per_eV_per_atom": 0.32, "mean_states_per_eV_per_atom_in_ranges_from_the_fermi_level": {"−1.5 to 0 eV": 0.65, "−0.3 to 0 eV": 0.49, "0 to 0.3 eV": 0.38, "0 to 1.5 eV": 0.3}, "shares_at_the_fermi_level_percent": {"Al 3p": 52, "Fe 3d": 34, "the rest": 15}, "states_at_the_fermi_level_per_eV_per_atom_of_its_element": {"Fe 3d": 0.64, "Al 3p": 0.2}}, "structure": {"cell": {"a": 6.279, "c": 9.54}, "sites": [["Fe", "4a", 0, 0, 0.25], ["Al", "4c", 0, 0, 0], ["Al", "16l", 0.1557, 0.6557, 0.148]], "relaxed_in": "r²SCAN", "starting_structure": "a calculated one from the Alexandria database"}, "ground_state": {"method": "r²SCAN", "program": "our DFT code", "energy_above_hull_meV_per_atom": 53, "magnetic_order": "antiferromagnetic"}, "notes_on_the_results": {"notes": ["Within 1.5 eV of the Fermi level the density of states, per eV and atom and averaged over about 0.1 eV, is highest (0.88) at the lower end of that range. Within 1.5 eV of the Fermi level it is lowest (0.19) at +1.05 eV."]}, "run_times": {"this_property": ["Our DFT code, r²SCAN single point with density of states (24 atoms, 144 k-points, 847-point k-mesh for the density of states, spin-polarised): 38 s on 16 vCPUs (AMD EPYC)."]}}